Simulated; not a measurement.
{"formula": "Ti3Cu4", "space_group": "I4/mmm", "property": "Raman spectrum", "method": {"name": "harmonic modes at Γ, from force constants by displacements in r²SCAN", "program": "The DFT code, with our own scripts for the modes and their symmetries", "known_error": "In our tests on 8 metals, half of 23 measured Raman lines were met within 2.1%, but three were 13 to 15% off."}, "notes": ["The lines' areas aren't calculated.", "Scattering by magnons is left out.", "The k-points can move a metal's low modes far: in our tests a denser mesh raised one by half in one metal, and made a large imaginary one real in another.", "Wavevectors q are in the reciprocal axes of the conventional cell.", "The remaining notes are on the crystal's structure and ground state.", "r²SCAN can give a metal moments that are too large, or that the real one lacks, and can choose the wrong order."], "caution": "Some of these results are doubtful; see the notes after them.", "values": {"lines_allowed_by_symmetry": 6, "strongest_line_cm-1": null, "strongest_line_percent_of_area": null, "strongest_line_efficiency_1e-9_per_cm_per_sr": null, "total_efficiency_1e-9_per_cm_per_sr": null, "lines": [{"frequency_cm-1": 117, "symmetry": "Eg", "kinetic_energy_and_motion": "Cu 96%"}, {"frequency_cm-1": 146, "symmetry": "A1g", "kinetic_energy_and_motion": "Cu 96%"}, {"frequency_cm-1": 190, "symmetry": "Eg", "kinetic_energy_and_motion": "Cu 95%"}, {"frequency_cm-1": 198, "symmetry": "A1g", "kinetic_energy_and_motion": "Cu 100%"}, {"frequency_cm-1": 268, "symmetry": "Eg", "kinetic_energy_and_motion": "Ti 91%"}, {"frequency_cm-1": 320, "symmetry": "A1g", "kinetic_energy_and_motion": "Ti 95%"}], "optical_modes_by_where_symmetry_allows_them": {"Raman": "3A1g + 3Eg", "infrared": "3A2u + 3Eu"}}, "structure": {"cell": {"a": 3.113, "c": 19.795}, "sites": [["Ti", "2a", 0, 0, 0], ["Ti", "4e", 0, 0, 0.293], ["Cu", "4e", 0, 0, 0.1342], ["Cu", "4e", 0, 0, 0.4295]], "relaxed_in": "r²SCAN", "starting_structure": "a measured one from the Crystallography Open Database"}, "ground_state": {"method": "r²SCAN", "program": "dft", "energy_above_hull_meV_per_atom": 0, "magnetic_order": "antiferromagnetic", "kind_of_order_is_decided_in_this_method": false}, "notes_on_the_results": {"notes": ["In r²SCAN the crystal has no gap, so any laser would be in resonance.", "Its harmonic spectrum, by frozen waves, leaves it unsettled whether any mode is imaginary. The lowest came out at 9i cm⁻¹ at q = (1/2, 1/2, 0).", "The remaining notes are on the crystal's structure and ground state.", "The magnetic order is undecided, since the lowest states are too close to rank with confidence."]}, "run_times": {"this_property": ["r²SCAN finite-difference Γ-point phonons with their ground state (14 atoms, 484 k-points, spin-polarised): 15 min on 16 vCPUs (AMD EPYC)."]}}